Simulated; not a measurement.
{"formula": "TaVO4", "space_group": "P2/c", "property": "magnetic ground state among collinear orders", "method": {"name": "r²SCAN+U (U = 1 eV on V)", "program": "dft", "known_error": "On oxides and halides with a U in our tests, it told rightly whether a magnet has a net moment or is an antiferromagnet in 158 of 184, missed measured ordered moments by 0.3 μB on average, and gave an order to 10 of 11 that really have none. Its competing phases and elements may have used one too. Put on one zero, their energies agreed within 0.13 meV per atom in nine of ten, but about one magnetic run in fifty ended in another state."}, "notes": ["The moments are spins alone, and a site's is that within a sphere whose radius is about 0.4 of its atom's shortest bond.", "The values with spin–orbit coupling rest on a further run, with no atom moved and the spins started along c. All the others leave it out.", "In our tests on oxides, the gap in r²SCAN with a U missed measured ones by 0.5 eV on average, and was about as often too wide as too narrow."], "caution": "Some of these results are doubtful; see the notes after them.", "structure": {"cell": {"a": 4.642, "b": 5.591, "c": 5.062, "beta": 91.29}, "sites": [["Ta", "2e", 0, 0.1758, 0.25], ["V", "2f", 0.5, 0.6532, 0.25], ["O", "4g", 0.224, 0.1158, 0.5813], ["O", "4g", 0.2688, 0.3832, 0.091]], "relaxed_in": "r²SCAN+U (U = 1 eV on V)", "starting_structure": "a calculated one from the Alexandria database"}, "values": {"magnetic_order": "antiferromagnetic", "kind_of_order_is_decided_in_this_method": true, "net_moment_μB_per_formula_unit": 0.0, "site_moments_μB": {"V": [1.53, -1.53]}, "with_spin_orbit": {"sizes_of_spin_moments_μB": {"V": 1.53}}, "without_it_on_the_same_k_points": {"sizes_of_spin_moments_μB": {"V": 1.53}}, "list_of_orders": [{"order": "the ground state's order (spins opposed in all of the V–V pairs at 3.07 Å, all at 4.61 Å, all at 4.64 Å and none at 5.59 Å)", "energy_meV_per_magnetic_atom": -9.3}, {"order": "spins opposed in all of the V–V pairs at 3.07 Å, none at 4.61 Å, all at 4.64 Å and all at 5.59 Å", "energy_meV_per_magnetic_atom": -9.1}, {"order": "spins opposed in all of the V–V pairs at 3.07 Å, none at 4.61 Å, none at 4.64 Å and all at 5.59 Å", "energy_meV_per_magnetic_atom": -8.4}, {"order": "spins opposed in all of the V–V pairs at 3.07 Å, all at 4.61 Å, none at 4.64 Å and none at 5.59 Å", "energy_meV_per_magnetic_atom": -8.4}, {"order": "parallel spins", "energy_meV_per_magnetic_atom": 0}]}, "ground_state": {"method": "r²SCAN+U", "program": "dft", "energy_above_hull_meV_per_atom": 0}, "notes_on_the_results": {"notes": ["By their coarse meshes of k-points, the list's energies can be several meV off.", "Spins are opposed in all of the V–V pairs at 3.06 Å. The spins form alternating (1 0 −2) layers, 2.2 Å apart.", "This is the lowest state found from 13 collinear starts. The list's distances and energies, per V, are from rougher runs with fewer k-points, on the structure relaxed from parallel spins. With the two compared states relaxed and with the full k-points, this state lies 11.1 meV per V below parallel spins. The list leaves out further states, from −4.4 up.", "The electrons with a U may settle in several states, and this is the lowest that a search found in this cell."]}}